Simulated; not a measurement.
{"formula": "CoRu2Ir3", "space_group": "P2_1/m", "property": "band gap", "method": {"name": "HSE06, without phonons or spin–orbit coupling", "program": "dft", "known_error": "In our tests HSE06 closed several narrow gaps, of up to 0.3 eV, and an optical one of 0.75 eV. A zero can also be false where the real crystal has a lower symmetry."}, "notes": ["The remaining notes are on the crystal's structure and ground state.", "r²SCAN puts the magnetic metals Cr, Fe and Co too low in energy beside many of their compounds, so one that has been made can seem unstable, most of all where that element is among its competing phases.", "r²SCAN can give a metal moments that are too large, or that the real one lacks, and can choose the wrong order."], "values": {"band_gap_eV": 0.0}, "structure": {"cell": {"a": 5.351, "b": 3.765, "c": 8.023, "beta": 90.23}, "sites": [["Co", "2e", 0.1261, 0.25, 0.2519], ["Ru", "2e", 0.1203, 0.25, 0.5834], ["Ru", "2e", 0.6244, 0.25, 0.9203], ["Ir", "2e", 0.1211, 0.25, 0.9139], ["Ir", "2e", 0.6241, 0.25, 0.2483], ["Ir", "2e", 0.6314, 0.25, 0.5831]], "relaxed_in": "r²SCAN", "starting_structure": "a calculated one from the Alexandria database"}, "ground_state": {"method": "r²SCAN", "program": "dft", "energy_above_hull_meV_per_atom": 68, "band_gap_eV": 0.0, "band_gap_with_spin_orbit_eV": 0.0, "magnetic_order": "antiferromagnetic"}, "run_times": {"this_property": ["HSE06 single point with band energies (24 atoms, 48 k-points, bands at 15 k-points, spin-polarised): 2.5 min on 32 vCPUs (Intel Xeon).", "HSE06 single point (24 atoms, 48 k-points, spin-polarised): 3.0 min on 16 vCPUs (Intel Xeon).", "Together these used 2.1 vCPU-hours."]}}